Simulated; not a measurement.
{"material": "amorphous Sb₂₈Te₇₂", "nominal_atomic_percent": {"Sb": 28.0, "Te": 72.0}, "how_its_cells_were_made": "A learned potential (a NEP) cooled 6 melts of about 100 atoms (starting temperature 1200 K) at 0.7 to 2.1 K/ps, under 0.3 GPa, and another, PET-MAD, annealed them. VASP, in r²SCAN+rVV10 without spin, then relaxed each glass's atoms and volume at 0 K. The melts were cooled under a load, which was chosen to bring six trial glasses near their measured densities. So fast a quench leaves more disorder than a real glass has, and the composition may really crystallise or unmix.", "remarks": ["Some of these results are doubtful; see the notes after them."], "cell": "Number 3 of 5. One cell's values scatter about the glass's.", "atoms_in_the_cell": {"Sb": 28, "Te": 72}, "structure": {"method": "A learned potential's quench, last relaxed in r²SCAN+rVV10 by our DFT code.", "cubic_cell_side_angstrom": 15.29, "positions_angstrom": {"Sb": [[0.82, 13.64, 6.56], [4.33, 6.51, 3.99], [11.76, 7.83, 0.86], [3.87, 11.38, 5.98], [12.46, 2.71, 5.31], [15.15, 5.98, 6.25], [4.7, 8.26, 8.49], [10.78, 12.87, 7.28], [1.33, 10.61, 9.49], [10.07, 1.55, 14.53], [11.21, 0.29, 10.7], [1.6, 3.5, 2.73], [5.62, 0.33, 1.91], [12.42, 13.49, 15.06], [4.12, 6.05, 13.01], [9.19, 9.97, 13.17], [1.35, 3.61, 10.31], [8.28, 3.2, 8.95], [0.52, 7.58, 1.91], [7.33, 0.12, 5.85], [7.25, 9.1, 5.31], [4.16, 1.42, 9.6], [4.14, 12.16, 14.25], [14.27, 0.3, 2.03], [9.13, 5.8, 13.32], [6.32, 9.23, 0.82], [12.99, 5.76, 9.9], [10.49, 14.83, 3.56]], "Te": [[5.91, 2.72, 7.32], [14.02, 4.65, 3.97], [2.75, 6.16, 0.99], [10.1, 5.2, 0.64], [0.88, 13.87, 15.2], [2.85, 12.82, 8.4], [14.17, 3.98, 8.01], [9.06, 12.86, 9.57], [13.22, 10.5, 1.13], [6.3, 6.38, 1.83], [5.63, 5.51, 10.56], [6.29, 6.52, 6.12], [5.02, 9.71, 3.66], [8.39, 10.28, 10.43], [13.95, 10.51, 12.93], [11.12, 7.86, 12.85], [11.68, 12.08, 12.67], [11.35, 3.09, 10.49], [3.34, 13.38, 1.43], [9.04, 9.65, 1.83], [6.2, 12.9, 2.62], [3.86, 9.67, 10.95], [0.67, 12.17, 11.89], [8.64, 7.19, 3.19], [11.91, 2.05, 2.53], [1.01, 10.1, 0.7], [9.84, 13.86, 0.95], [2.33, 1.22, 7.38], [8.82, 0.3, 12.3], [2.0, 7.56, 11.78], [11.35, 3.91, 13.31], [0.99, 0.92, 3.91], [14.31, 11.55, 7.64], [6.15, 10.66, 7.62], [10.71, 6.16, 7.38], [10.01, 4.18, 5.54], [2.5, 8.99, 6.81], [3.09, 3.48, 12.68], [13.17, 13.62, 4.07], [1.24, 11.77, 4.16], [6.86, 12.02, 15.08], [12.8, 0.59, 13.66], [2.47, 4.95, 6.36], [4.74, 3.59, 4.03], [5.48, 13.04, 11.08], [14.97, 9.67, 4.9], [14.04, 8.21, 8.93], [0.39, 0.89, 11.34], [15.07, 0.26, 8.63], [10.49, 9.91, 6.84], [6.14, 0.73, 14.41], [3.09, 14.64, 11.5], [12.36, 10.5, 3.83], [15.19, 2.84, 0.44], [6.87, 3.14, 11.44], [1.68, 1.16, 14.38], [11.39, 9.14, 9.34], [7.53, 3.03, 15.26], [11.88, 7.66, 3.78], [14.96, 5.16, 11.96], [6.23, 14.89, 9.1], [8.49, 6.08, 9.22], [2.22, 6.24, 8.92], [4.11, 3.02, 1.36], [14.09, 6.46, 0.02], [8.0, 1.46, 3.36], [13.15, 13.3, 9.44], [4.82, 14.49, 4.83], [8.73, 12.81, 5.14], [6.93, 8.19, 13.45], [3.51, 9.42, 14.79], [10.14, 0.48, 7.98]]}}, "density": {"method": "The volume that VASP's r²SCAN+rVV10 gave after the learned potential's quench.", "known_error": "It was about 4% under the measured density in 32 chalcogenide glasses and films.", "g_per_cm3": 5.85}, "thermal_conductivity": {"method": "Calculated by the harmonic theory of Allen and Feldman, in r²SCAN+rVV10 without spin, by our plane-wave PAW DFT code. That relaxed the cell's atoms again at its volume, to 0.003 eV/Å, and found its force constants by perturbation theory, at 300 eV and Γ. They were interpolated to 4×4×4 wavevectors. The long-ranged forces of the Born charges are left out in this cell, where the filled and empty levels at that k-point, which may be a defect's, lie within 0.5 eV, and the levels there are smeared by 0.05 eV. A mode's diffusivity sums its couplings to the others by the heat flux, and we gave that sum's delta function a Gaussian's standard deviation of 0.26 meV, which is four spacings of the lower half of the modes. The modes have Bose–Einstein statistics, and the structure is frozen at every temperature. Anharmonicity, the long free paths of sound waves, any electrons' heat and a film's interfaces are left out.", "known_error": "It usually reads low, and it failed its check on changes. For about 35 chalcogenide glasses and films at room temperature, it gave a median of about 0.75 of the measured value, and 0.6 to 1.15 for eight in ten. Most bulk selenides read about 0.7, as did Ge₂Sb₂Te₅, the best-measured film, while one laboratory's films and two Te-rich glasses mostly read high. It followed the changes among bulk Ge–Ga–Se glasses, but among like tellurides it did worse than assuming none. Other temperatures are unchecked, and many such glasses soften or crystallise below 600 K.", "at_300_k_w_per_m_k": 0.152, "along_x_y_and_z_at_300_k_w_per_m_k": [0.152, 0.167, 0.137], "by_temperature_w_per_m_k": {"100 K": 0.143, "150 K": 0.148, "200 K": 0.15, "250 K": 0.151, "300 K": 0.152, "400 K": 0.153, "500 K": 0.153, "600 K": 0.153}}, "notes_on_the_results": {"remarks": ["2 of the 6 melts showed Bragg peaks at first, and ended amorphous only when cooled again, faster.", "1 of the 6 melts ended with crystallites or stacked layers, and is left out."]}, "run_times": ["r²SCAN+rVV10 relaxation, perturbation theory and Allen–Feldman sums in our DFT code (100 atoms): 2,877 s on 16 vCPUs (AMD EPYC)."]}